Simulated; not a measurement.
{"formula": "K2PbCr2O8", "space_group": "R-3m", "property": "elastic stiffness", "method": {"name": "r²SCAN, from the stresses under strains of about 1% with the atoms relaxed, at 0 K", "program": "dft", "known_error": "In our tests of r²SCAN on semiconductors and insulators without moments, the bulk modulus was typically 6% from the measured one (167 crystals), and the shear modulus 4%, mostly too high (57)."}, "notes": ["The constants are the independent ones, in Voigt's notation, with x along a and y in the plane of a and b.", "The first three moduli are a polycrystal's, as Hill's means of Reuss's and Voigt's bounds, and they give the sound speeds and the Debye temperature. The hydrostatic bulk modulus is a single crystal's, in the limit of zero pressure. The minimum conductivity is Cahill's estimate of what vibrations alone would carry in the same solid fully disordered, at high temperature, and isn't the crystal's.", "An elastically stable crystal can still have unstable vibrations.", "The values leave out spin–orbit coupling.", "The remaining notes are on the crystal's structure and ground state.", "In a chromate or an alkali metal's vanadate, the gap in r²SCAN can be too wide, as four were by 15 to 23% in our tests.", "With spin–orbit coupling a gap in r²SCAN is usually too narrow, so it needn't be nearer the real one than the gap without."], "structure": {"cell": {"a": 5.693, "c": 20.885}, "sites": [["K", "6c", 0, 0, 0.1983], ["Pb", "3a", 0, 0, 0], ["Cr", "6c", 0, 0, 0.4006], ["O", "6c", 0, 0, 0.3231], ["O", "18h", 0.1584, 0.8416, 0.5739]], "relaxed_in": "r²SCAN", "starting_structure": "a calculated one from the Materials Cloud three-dimensional crystals database, as copied in the data set Massive Atomic Diversity"}, "values": {"bulk_modulus_GPa": 46.2, "shear_modulus_GPa": 19.9, "young_modulus_GPa": 52.1, "poisson_ratio": 0.31, "elastically_stable": true, "elastic_constants_GPa": {"C11": 68.2, "C12": 33.4, "C13": 30.7, "C33": 92.2, "C44": 19.4, "C14": 0.0}, "density_g_per_cm3": 4.4, "hydrostatic_bulk_modulus_GPa": 45.8, "bulk_modulus_bounds_GPa": [45.8, 46.5], "shear_modulus_bounds_GPa": [19.5, 20.2], "universal_anisotropy_index": 0.17, "bulk_over_shear_modulus": 2.32, "young_moduli_along_x_y_z_GPa": [48.7, 48.7, 73.6], "linear_compressibilities_along_x_y_z_per_TPa": [8.22, 8.22, 5.37], "longitudinal_sound_speed_km_per_s": 4.06, "transverse_sound_speed_km_per_s": 2.12, "mean_sound_speed_km_per_s": 2.38, "debye_temperature_K": 287, "minimum_lattice_thermal_conductivity_W_per_m_K": 0.76}, "ground_state": {"method": "r²SCAN", "program": "dft", "energy_above_hull_meV_per_atom": 0, "magnetic_order": "none"}, "run_times": {"this_property": ["r²SCAN relaxation in a fixed cell for the elastic constants, 4 runs (13 atoms, 108 k-points, 5 steps): 10 to 14 s each on 16 vCPUs (AMD EPYC), summing to 49 s.", "r²SCAN relaxation in a fixed cell for the elastic constants (13 atoms, 108 k-points, 1 step): 9 s on 4 vCPUs (AMD EPYC).", "Together these used 14 vCPU-minutes."]}}